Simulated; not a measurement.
{"formula": "C20H22N2O10S2Zn", "space_group": "C2/m", "property": "band gap under pressure", "method": {"name": "r²SCAN+rVV10, from cells of slightly less and more volume with the shape and atoms relaxed, at 0 K", "program": "dft", "known_error": "In our tests of r²SCAN on nine mostly stiff crystals without moments, the gap's dE/d ln V was on average 1.0 eV from the measured one and its dE/dP 7 meV per GPa, though a soft crystal's error per GPa can be many times that."}, "notes": ["Its molecules, chains or layers are only weakly bound to one another, so the modulus, and any slope per GPa, is rough.", "The remaining notes are on the crystal's structure and ground state.", "The gap in r²SCAN+rVV10 is typically 20 to 30% too narrow, by our tests."], "caution": "Some of these results are doubtful; see the notes after them.", "structure": {"cell": {"a": 14.845, "b": 6.912, "c": 11.263, "beta": 109.03}, "sites": [["N", "4i", -0.0007, 0, 0.1851], ["H", "4i", 0.1476, 0, 0.8677], ["H", "4i", 0.1465, 0, 0.2585], ["H", "4i", 0.1535, 0, 0.6543], ["H", "4i", 0.1535, 0, 0.4778], ["H", "4i", 0.3026, 0, 0.4322], ["H", "4i", 0.3259, 0, 0.6594], ["H", "4i", 0.4871, 0, 0.8135], ["H", "8j", 0.1143, 0.313, 0.9909], ["H", "8j", 0.1666, 0.2093, 0.1161], ["Zn", "2a", 0, 0, 0], ["C", "4i", 0.0001, 0, 0.5656], ["C", "4i", 0.0821, 0, 0.7885], ["C", "4i", 0.0812, 0, 0.2815], ["C", "4i", 0.0846, 0, 0.6668], ["C", "4i", 0.0846, 0, 0.4053], ["C", "4i", 0.3737, 0, 0.4996], ["C", "4i", 0.3866, 0, 0.6258], ["C", "4i", 0.443, 0, 0.3253], ["C", "4i", 0.4528, 0, 0.4555], ["C", "4i", 0.4787, 0, 0.7143], ["O", "4i", 0.3453, 0, 0.0878], ["O", "8j", 0.1035, 0.2263, 0.0533], ["O", "8j", 0.2206, 0.3245, 0.7721], ["S", "4i", 0.3282, 0, 0.2091]], "relaxed_in": "r²SCAN+rVV10", "starting_structure": "a measured one from the Crystallography Open Database"}, "values": {"gap_slope_with_pressure_meV_per_GPa": -47.5, "gap_slope_with_log_volume_eV": 0.78, "least_direct_gap_slope_with_log_volume_eV": 0.54, "hydrostatic_bulk_modulus_GPa": 16.4}, "ground_state": {"method": "r²SCAN+rVV10", "program": "dft", "energy_above_hull_meV_per_atom": 187, "band_gap_eV": 2.92, "magnetic_order": "none"}, "notes_on_the_results": {"notes": ["With 2% less and more volume (steps of 0.02 in ln V), and the shape and atoms relaxed, the pressure changes by +0.35 and −0.30 GPa, which is a bulk modulus of 16.4 GPa. Each 1% of volume changes a by 0.16%, b by 0.77% and c by 0.09%, and the angles too.", "The r²SCAN+rVV10 gap changes by −19 meV when squeezed and by +12 meV when stretched, so dE/d ln V is 0.78 eV and dE/dP is −47.5 meV per GPa. The two sides differ, so that slope is rough.", "The least direct gap changes by −14 meV when squeezed and by +7 meV when stretched, so its dE/d ln V is 0.54 eV and its dE/dP is −32.7 meV per GPa. The two sides differ, so that slope is rough.", "Its elastic constants didn't settle whether the structure is mechanically stable, and these results are for it with its symmetry kept.", "A slope of under 1 eV in the volume is within the method's error, so even its sign is unsure.", "The remaining notes are on the crystal's structure and ground state.", "Its volume ends 6% smaller and its cell's b ends 7% shorter than in the measured structure from which it began. The calculation leaves out thermal and zero-point expansion."]}, "run_times": {"this_property": ["r²SCAN+rVV10 relaxation in a fixed cell, 9 runs (57 atoms, 72 k-points): from 15 s (3 steps) to 79 s (8 steps) on 16 vCPUs, summing to 6.0 min.", "r²SCAN+rVV10 single point with band energies, 3 runs (57 atoms, 24 k-points, bands at 27 k-points): 7 to 8 s each on 16 vCPUs (AMD EPYC), summing to 23 s.", "Together these used 1.7 vCPU-hours."]}}